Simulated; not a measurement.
{"formula": "RuAl2", "space_group": "I4/mmm", "property": "electric field gradients and quadrupole couplings", "method": {"name": "r²SCAN", "program": "dft", "known_error": "In our tests on 74 crystals, 83 quadrupole couplings of various elements lay typically 10% from the measured ones, and within 25% four times in five, though small ones can be far off."}, "notes": ["The gradients are for atoms at rest. Vzz is the tensor's principal value of largest size. A coupling is the size of eQVzz/h, for the isotope's tabulated quadrupole moment Q (Stone, IAEA, INDC(NDS)-0833, 2021).", "The remaining notes are on the crystal's structure and ground state.", "A real form can lie above another if it is made at high pressure or temperature. DFT can also misrank two forms, as r²SCAN puts rutile above anatase, and hcp Co above bcc."], "caution": "Some of these results are doubtful; see the notes after them.", "structure": {"cell": {"a": 3.122, "c": 8.445}, "sites": [["Ru", "2a", 0, 0, 0], ["Al", "4e", 0, 0, 0.3409]], "relaxed_in": "r²SCAN", "starting_structure": "a calculated one from the Materials Project"}, "values": {"sites": {"Ru": {"Vzz_1e21_V_per_m2": -10.4, "asymmetry": 0.0, "isotope": "101Ru", "quadrupole_coupling_size_MHz": 116, "highest_NQR_line_MHz": 34.8}, "Al": {"Vzz_1e21_V_per_m2": -1.21, "asymmetry": 0.0, "Vzz_axis": "along c (along its bonds to Al and Ru)", "isotope": "27Al", "quadrupole_coupling_size_MHz": 4.28, "highest_NQR_line_MHz": 1.28}}}, "ground_state": {"method": "r²SCAN", "program": "dft", "energy_above_hull_meV_per_atom": 20, "magnetic_order": "none"}, "notes_on_the_results": {"notes": ["By Löwdin's projections, Al's p orbital along the axis of Vzz holds 0.79 electrons, and the two across it 0.70 each on average. These counts move charge from anions to cations, so they compare only between sites with like neighbours, and to about 0.03 electron. So small an imbalance says little about the gradient.", "At Ru, a coarser mesh of k-points may change the gradient by up to a quarter, or by 0.04 × 10²¹ V/m² where it is small.", "The remaining notes are on the crystal's structure and ground state.", "The crystal lies 20 meV per atom above another structure of this formula, one from the Materials Project in space group Fddd.", "The ground state's bands, in r²SCAN, touch or overlap only slightly, and that functional can close a real gap."]}, "run_times": {"this_property": ["r²SCAN single point with electric field gradients (3 atoms, 25,000 k-points): 11 s on 16 vCPUs (Intel Xeon).", "r²SCAN single point with electric field gradients (3 atoms, 9,600 k-points): 11 s on 4 vCPUs (AMD EPYC).", "r²SCAN single point (3 atoms, 5,400 k-points): 11 s on 4 vCPUs (AMD EPYC).", "Together these used 4.4 vCPU-minutes."]}}